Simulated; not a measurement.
{"material": "amorphous SiO₂/largely crystalline HfO₂ with an oxide layer of 50% Ga and 50% Tc", "family": "dipole layers between amorphous silica and largely crystalline hafnia", "design": {"dopant": "Ga", "codopant": "Tc", "share": 50}, "added_cations_1e14_per_cm2": {"Ga": 3.63, "Tc": 3.63}, "method": "Learned potentials made this structure. NEP89 quenched the two films, and PET-MAD relaxed them, and then, with every mass set to 25 u, melted the middle of the stack at 5000 K, held it at 3200 K for 4.5 ps, cooled it to 1400 K in 9 ps and then to 100 K, and relaxed it. r²SCAN at 500 eV (PAW, Γ point, dipole correction) then relaxed it for up to 12 steps, towards 0.12 eV/Å. Atoms tagged 0 stayed where the potentials put them, and those tagged 2 moved as one body. The undoped stacks' and crystalline oxides' values were calculated beforehand in the DFT code, with the same PAW files. A threshold shift is the vacuum step of a blank, which is the same stack with a layer of HfO₂, less this stack's. In trials with Tc alone, no chain of bonds joined the silica to the hafnia in 8 of 11 cells. The shift of such a cell is that of two separate faces with the oxide between them, and not of a bonded gate stack.", "check_against_measurements": "This method missed its check: for six elements, differences between mean shifts were 0.32 V off, where 0.25 was allowed and predicting no change gives 0.44. That supports a large change's direction, and not its size. The other quantities are unchecked. No measured shift was compared for Ga. No measured shift was compared for Tc.", "limits": "There is no silicon channel, gate metal or fixed charge, and the layer was put at the interface by hand. The potentials have no explicit long-range electrostatics. PET-MAD's energies favour large dipoles more than r²SCAN's do, so it probably exaggerates differences between layers. The slab's free faces can set its gap. The melt's height is fixed by an assumed volume for each oxide, which the added thickness mostly repeats.", "note": "This is one small glass. Its step scatters from glass to glass by 0.6 to 1.2 V, depending on the layer, so only the mean of many is a prediction. A state's shares are as the DFT code divides it among the atoms, and another division would give other shares.", "zero_of_the_shifts": "The blank only adds HfO₂ to HfO₂, which should shift nothing, yet its vacuum step lies 0.26 ± 0.05 V from that of the stack with no layer, for an unknown cause. So the zero of these shifts is unsure by about that much, and those from the blank were mostly more negative than the measured ones. This layer's mean shift is negative from the blank and positive from the stack with no layer, so the calculation doesn't show which way it moves a threshold.", "threshold_shift_of_all_cells_V": {"mean": -0.066, "standard_error": 0.079, "cells": 108, "mean_from_the_stack_with_no_layer": 0.228}, "r2SCAN": {"vacuum_step_hafnia_less_silica_eV": -1.783, "slab_gap_eV": 1.232, "highest_filled_state_shares": {"Si": 0.0, "O": 0.95, "Hf": 0.03, "Tc": 0.0, "Ga": 0.02}, "lowest_empty_state_shares": {"Si": 0.0, "O": 0.46, "Hf": 0.02, "Tc": 0.5, "Ga": 0.02}, "threshold_shift_V": 0.275, "largest_force_left_eV_per_angstrom": 0.233, "dopants": {"Ga": {"effective_coordination_number": 4.33, "oxygen_bond_angstrom": 1.906, "share_of_its_oxygens_on_Si": 0.12, "share_of_its_oxygens_on_Hf": 0.71}, "Tc": {"effective_coordination_number": 4.0, "oxygen_bond_angstrom": 1.724, "share_of_its_oxygens_on_Si": 0.0, "share_of_its_oxygens_on_Hf": 0.41}}, "Si_O_Si_bridges": 46, "oxygens_on_one_Si": 4, "O_O_bonds": 0}, "structure_from_the_learned_potentials": {"cell_angstrom": [10.5, 10.5, 31.0], "elements": "Si O O O O O O Si O Si O O Si O Si Si O O O O O O O Si O Si Si Si O Si O O Si O Si O O O Si Si O O O O O O Si Si O O O O O O Si Si O O O O O Si Si O O O O Si O Si O Si O Hf Hf O Hf Hf Hf O O Hf Hf O O Hf Hf O Hf O O O O O O O Hf O Hf Hf O O O Hf O O O O O O Hf O O Hf O O O Hf O O O Hf O O O Hf O Hf O O O O O O O Hf Hf O Hf Hf O O O O Tc O O O Tc O O O O O O O Ga O Ga Tc O O O O Tc O O Ga O O Ga O", "tags": "0001010101010001011001101010100111000001011010011110001100101100101111101222212122212212112121222111122122112211111112222221122111212121122121111111111111111111111111111111", "positions_angstrom": [[4.192, 7.309, 6.528], [10.113, 2.678, 7.204], [5.676, 0.878, 5.406], [4.389, 4.391, 12.33], [7.445, 2.252, 6.911], [4.384, 6.998, 12.579], [2.158, 2.069, 6.682], [4.69, 8.576, 12.083], [2.629, 6.923, 6.3], [1.263, 2.108, 12.839], [1.363, 6.406, 8.628], [2.574, 6.004, 11.009], [7.486, 5.762, 8.862], [6.693, 7.176, 8.749], [5.198, 10.013, 6.225], [8.282, 0.319, 9.986], [8.448, 8.192, 6.661], [7.595, 5.27, 10.387], [8.643, 7.15, 11.799], [10.499, 6.681, 6.261], [5.989, 3.708, 5.538], [3.916, 2.8, 10.477], [0.566, 7.74, 10.868], [3.377, 1.341, 7.478], [9.843, 9.108, 13.009], [1.363, 6.176, 7.001], [9.396, 0.165, 12.64], [5.959, 2.256, 6.288], [2.156, 6.496, 16.285], [1.162, 3.162, 7.364], [6.44, 9.789, 7.246], [8.984, 4.57, 12.555], [1.19, 6.346, 10.242], [9.476, 0.149, 11.035], [8.837, 1.728, 7.509], [5.156, 6.067, 6.168], [8.263, 9.516, 9.064], [6.666, 4.734, 7.908], [5.213, 7.354, 9.366], [0.063, 4.914, 12.429], [4.788, 8.552, 5.622], [6.566, 2.947, 11.543], [4.935, 5.954, 10.17], [4.737, 2.256, 7.388], [6.847, 0.485, 10.717], [1.644, 3.34, 8.92], [6.424, 5.077, 6.314], [6.687, 1.36, 12.08], [7.898, 0.786, 13.019], [0.795, 9.674, 17.768], [0.953, 3.719, 13.054], [8.926, 6.031, 8.179], [8.643, 1.626, 9.116], [3.774, 10.405, 6.894], [4.917, 2.959, 11.75], [7.95, 5.664, 11.926], [4.245, 7.67, 8.126], [7.83, 5.786, 5.814], [4.967, 8.524, 10.472], [1.404, 4.589, 6.678], [0.27, 6.435, 13.104], [10.115, 7.69, 12.216], [8.938, 6.659, 6.668], [8.978, 0.225, 6.896], [2.85, 0.713, 16.376], [2.813, 1.052, 8.975], [0.261, 5.132, 10.807], [2.448, 2.309, 9.948], [1.541, 1.957, 11.224], [4.067, 5.777, 11.541], [6.794, 5.847, 13.034], [8.029, 9.513, 7.454], [7.724, 9.486, 21.926], [9.558, 1.54, 25.167], [4.311, 9.373, 24.066], [0.812, 7.934, 25.591], [6.06, 1.538, 25.168], [7.613, 8.195, 20.1], [9.558, 6.789, 25.166], [4.353, 9.941, 21.854], [2.56, 8.256, 23.774], [7.808, 9.376, 24.07], [2.56, 6.786, 25.163], [4.265, 4.701, 21.843], [0.806, 5.493, 25.533], [0.81, 4.122, 24.065], [9.58, 5.296, 21.394], [7.804, 5.496, 25.54], [6.209, 0.418, 21.474], [0.529, 1.38, 21.098], [7.811, 2.688, 25.594], [1.432, 9.165, 15.08], [6.06, 3.008, 23.778], [4.515, 5.42, 17.033], [7.811, 7.937, 25.594], [4.309, 7.934, 25.592], [7.808, 4.126, 24.068], [2.717, 3.588, 15.97], [9.596, 0.153, 21.497], [0.867, 7.89, 16.458], [9.54, 9.152, 20.094], [2.56, 3.006, 23.773], [4.308, 2.685, 25.592], [2.366, 5.617, 21.412], [7.805, 0.246, 25.542], [9.548, 0.287, 23.583], [8.474, 9.986, 17.718], [4.065, 7.932, 18.194], [0.812, 2.684, 25.591], [2.555, 0.282, 23.581], [4.306, 8.628, 20.136], [6.127, 9.717, 19.871], [0.14, 1.45, 16.242], [2.991, 10.126, 14.388], [8.031, 6.662, 21.298], [2.853, 7.506, 20.943], [9.239, 4.192, 19.819], [0.81, 9.372, 24.066], [9.558, 8.26, 23.778], [6.055, 0.285, 23.582], [0.806, 0.243, 25.535], [4.31, 4.123, 24.065], [2.556, 5.532, 23.581], [7.747, 4.212, 21.985], [2.543, 9.846, 19.906], [6.06, 6.786, 25.167], [6.054, 5.535, 23.58], [7.603, 3.166, 20.143], [6.155, 4.604, 19.957], [0.855, 4.355, 21.974], [4.31, 0.243, 25.538], [1.534, 1.832, 18.526], [6.061, 8.259, 23.779], [8.084, 1.442, 21.15], [9.547, 5.536, 23.581], [0.996, 8.416, 20.084], [4.341, 3.54, 20.061], [9.559, 3.01, 23.778], [2.56, 1.537, 25.165], [2.322, 0.634, 21.457], [4.309, 5.492, 25.536], [6.607, 7.518, 15.694], [5.693, 7.321, 20.801], [5.734, 2.121, 20.59], [1.333, 0.798, 17.223], [6.068, 8.849, 12.913], [2.442, 1.497, 13.721], [7.733, 1.149, 15.705], [4.268, 3.751, 16.577], [0.501, 6.682, 21.015], [5.401, 3.252, 15.442], [10.436, 1.236, 13.21], [5.798, 10.383, 17.211], [3.162, 2.301, 20.983], [4.425, 2.832, 18.083], [4.333, 9.063, 15.35], [2.936, 6.367, 17.972], [2.989, 5.123, 19.467], [5.243, 8.498, 16.797], [7.356, 0.671, 17.256], [8.787, 6.987, 18.664], [6.7, 7.865, 18.057], [9.388, 7.314, 16.112], [7.613, 5.218, 16.959], [7.964, 6.836, 17.101], [7.456, 2.075, 18.321], [5.106, 1.506, 12.614], [6.267, 5.69, 21.561], [0.85, 9.485, 21.986], [1.299, 7.334, 18.452], [6.342, 7.357, 13.88], [3.458, 9.469, 12.556]]}, "structure_after_r2SCAN": {"cell_angstrom": [10.5, 10.5, 31.0], "elements": "Si O O O O O O Si O Si O O Si O Si Si O O O O O O O Si O Si Si Si O Si O O Si O Si O O O Si Si O O O O O O Si Si O O O O O O Si Si O O O O O Si Si O O O O Si O Si O Si O Hf Hf O Hf Hf Hf O O Hf Hf O O Hf Hf O Hf O O O O O O O Hf O Hf Hf O O O Hf O O O O O O Hf O O Hf O O O Hf O O O Hf O O O Hf O Hf O O O O O O O Hf Hf O Hf Hf O O O O Tc O O O Tc O O O O O O O Ga O Ga Tc O O O O Tc O O Ga O O Ga O", "tags": "0001010101010001011001101010100111000001011010011110001100101100101111101222212122212212112121222111122122112211111112222221122111212121122121111111111111111111111111111111", "positions_angstrom": [[4.192, 7.309, 6.528], [10.113, 2.678, 7.204], [5.676, 0.878, 5.406], [4.359, 4.473, 12.359], [7.445, 2.252, 6.911], [4.299, 7.151, 12.498], [2.158, 2.069, 6.682], [4.708, 8.664, 11.965], [2.629, 6.923, 6.3], [1.238, 2.272, 12.724], [1.363, 6.406, 8.628], [2.507, 5.983, 11.02], [7.486, 5.762, 8.862], [6.693, 7.176, 8.749], [5.198, 10.013, 6.225], [8.276, 0.324, 9.987], [8.448, 8.192, 6.661], [7.577, 5.315, 10.404], [8.606, 7.275, 11.816], [10.499, 6.681, 6.261], [5.989, 3.708, 5.538], [3.846, 2.727, 10.618], [0.553, 7.81, 10.837], [3.377, 1.341, 7.478], [9.887, 9.181, 13.033], [1.363, 6.176, 7.001], [9.46, 0.239, 12.638], [5.959, 2.256, 6.288], [2.576, 7.33, 15.905], [1.162, 3.162, 7.364], [6.44, 9.789, 7.246], [8.91, 4.706, 12.596], [1.155, 6.389, 10.228], [9.473, 0.16, 11.039], [8.837, 1.728, 7.509], [5.156, 6.067, 6.168], [8.263, 9.516, 9.064], [6.666, 4.734, 7.908], [5.213, 7.354, 9.366], [-0.019, 5.031, 12.399], [4.788, 8.552, 5.622], [6.485, 2.971, 11.61], [4.899, 5.985, 10.192], [4.737, 2.256, 7.388], [6.864, 0.54, 10.765], [1.644, 3.34, 8.92], [6.424, 5.077, 6.314], [6.718, 1.402, 12.133], [7.953, 0.84, 13.058], [1.132, 10.509, 17.381], [0.865, 3.84, 12.982], [8.926, 6.031, 8.179], [8.643, 1.626, 9.116], [3.774, 10.405, 6.894], [4.842, 2.997, 11.867], [7.9, 5.781, 11.92], [4.245, 7.67, 8.126], [7.83, 5.786, 5.814], [5.004, 8.59, 10.376], [1.404, 4.589, 6.678], [0.242, 6.533, 13.075], [10.112, 7.783, 12.185], [8.938, 6.659, 6.668], [8.978, 0.225, 6.896], [3.35, 1.427, 16.067], [2.813, 1.052, 8.975], [0.143, 5.234, 10.776], [2.414, 2.297, 9.942], [1.37, 2.003, 11.118], [4.016, 5.855, 11.556], [6.718, 6.022, 12.998], [8.029, 9.513, 7.454], [8.046, 10.455, 21.511], [9.871, 2.522, 24.747], [4.623, 10.355, 23.646], [1.124, 8.916, 25.171], [6.372, 2.52, 24.748], [7.938, 9.166, 19.768], [9.871, 7.771, 24.746], [4.669, 10.901, 21.45], [2.873, 9.238, 23.354], [8.121, 10.358, 23.649], [2.872, 7.768, 24.743], [4.568, 5.64, 21.446], [1.119, 6.475, 25.113], [1.122, 5.104, 23.645], [9.908, 6.249, 20.969], [8.117, 6.478, 25.12], [6.524, 1.385, 21.05], [0.862, 2.349, 20.701], [8.123, 3.67, 25.173], [1.876, 9.953, 14.774], [6.372, 3.99, 23.358], [4.869, 6.192, 16.593], [8.123, 8.919, 25.174], [4.621, 8.916, 25.172], [8.12, 5.108, 23.648], [2.963, 4.39, 15.628], [9.924, 1.13, 21.064], [1.271, 8.695, 16.09], [9.841, 10.126, 19.634], [2.872, 3.988, 23.352], [4.62, 3.667, 25.172], [2.68, 6.577, 20.999], [8.117, 1.228, 25.122], [9.86, 1.268, 23.162], [9.034, 11.211, 16.907], [4.518, 8.777, 17.869], [1.124, 3.666, 25.171], [2.868, 1.264, 23.161], [4.624, 9.568, 19.768], [6.436, 10.66, 19.464], [0.715, 2.274, 15.706], [3.535, 10.74, 14.042], [8.353, 7.625, 20.942], [3.158, 8.462, 20.566], [9.574, 5.131, 19.401], [1.122, 10.354, 23.645], [9.871, 9.242, 23.358], [6.367, 1.267, 23.162], [1.119, 1.225, 25.115], [4.622, 5.105, 23.645], [2.869, 6.514, 23.16], [8.067, 5.162, 21.562], [2.879, 10.784, 19.479], [6.372, 7.768, 24.747], [6.366, 6.517, 23.16], [7.933, 4.123, 19.71], [6.477, 5.571, 19.539], [1.167, 5.324, 21.558], [4.622, 1.225, 25.117], [1.902, 2.66, 18.083], [6.373, 9.241, 23.358], [8.406, 2.397, 20.718], [9.86, 6.518, 23.161], [1.314, 9.376, 19.636], [4.673, 4.48, 19.683], [9.872, 3.992, 23.358], [2.872, 2.518, 24.745], [2.646, 1.574, 21.035], [4.622, 6.474, 25.116], [7.065, 8.102, 15.469], [6.022, 8.281, 20.448], [6.077, 3.084, 20.175], [1.783, 1.589, 16.797], [6.126, 8.985, 12.71], [2.628, 1.955, 13.411], [8.0, 2.52, 15.167], [4.533, 4.524, 16.193], [0.807, 7.635, 20.556], [5.606, 3.902, 15.06], [10.524, 1.294, 13.197], [6.311, 11.34, 16.646], [3.507, 3.23, 20.6], [4.685, 3.665, 17.729], [4.824, 9.688, 15.089], [3.363, 7.253, 17.58], [3.343, 6.043, 19.073], [5.763, 9.373, 16.552], [7.774, 1.792, 16.647], [9.129, 7.76, 18.399], [7.225, 8.864, 17.691], [9.807, 7.964, 15.814], [8.054, 5.965, 16.748], [8.409, 7.589, 16.82], [7.786, 3.051, 17.882], [5.153, 1.533, 12.796], [6.609, 6.638, 21.154], [1.159, 10.433, 21.546], [1.736, 8.218, 18.078], [6.581, 7.632, 13.764], [3.575, 9.709, 12.353]]}, "run_times": ["melt and quench of 2 cells with the learned potential PET-MAD, 64 runs (172 atoms): 3,094 to 6,171 s each on 4 vCPUs (AMD EPYC, Intel Xeon).", "r²SCAN relaxation, 128 runs (172 atoms): 133 to 1,219 s each on 16 vCPUs (AMD EPYC, Intel Xeon).", "HSE06 single point, 4 runs (172 atoms): 680 to 1,584 s each on 16 vCPUs (AMD EPYC, Intel Xeon)."]}